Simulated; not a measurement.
{"formula": "Sr3Se2I2", "space_group": "C2/m", "property": "Bader charges", "method": {"name": "r²SCAN+rVV10, with Bader's analysis of the density", "program": "our DFT code", "known_error": "In our tests on over 100 crystals, our DFT code's and VASP's mean charges of an element differed by 0.01 e in the median, and by about 0.3 e at most, in perchlorates, where our DFT code's match a calculation with all the electrons."}, "notes": ["A Bader charge is not an oxidation state: in a salt it's usually smaller, and in an alloy it also counts how the atoms share the space.", "Our own script averages the atoms' charges, and gives any maximum of the density on a bond between two like atoms of a non-metal or metalloid to those atoms.", "The values leave out spin–orbit coupling.", "The remaining notes are on the crystal's structure and ground state.", "The gap in r²SCAN+rVV10 is typically 20 to 30% too narrow, by our tests.", "With spin–orbit coupling a gap in r²SCAN+rVV10 is usually too narrow, so it needn't be nearer the real one than the gap without."], "structure": {"cell": {"a": 14.841, "b": 4.422, "c": 8.124, "beta": 98.16}, "sites": [["Sr", "2a", 0, 0, 0], ["Sr", "4i", 0.2373, 0, 0.7697], ["Se", "4i", 0.3713, 0, 0.0935], ["I", "4i", 0.1249, 0, 0.3813]], "relaxed_in": "r²SCAN+rVV10", "starting_structure": "a calculated one from the Alexandria database"}, "values": {"mean_charges_e": {"Sr": 1.52, "Se": -1.48, "I": -0.8}, "mean_basin_volumes_Å3": {"Sr": 20.1, "Se": 45.0, "I": 54.9}}, "ground_state": {"method": "r²SCAN+rVV10", "program": "our DFT code", "energy_above_hull_meV_per_atom": 61, "magnetic_order": "none"}, "run_times": {"this_property": ["Our DFT code, r²SCAN+rVV10 single point with Bader charges (7 atoms, 162 k-points): 43 s on 4 vCPUs (Intel Xeon)."]}}